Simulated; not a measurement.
{"formula": "Na5MnS4", "space_group": "Pmmn", "property": "band gap and magnetic moments under pressure", "method": {"name": "r²SCAN, from cells of slightly less and more volume with the shape and atoms relaxed, at 0 K", "program": "dft", "known_error": "In our tests of r²SCAN on nine mostly stiff crystals without moments, the gap's dE/d ln V was on average 1.0 eV from the measured one and its dE/dP 7 meV per GPa, though a soft crystal's error per GPa can be many times that, and those tests say nothing of a magnet's slopes."}, "notes": ["The remaining notes are on the crystal's structure and ground state.", "r²SCAN can choose the wrong magnetic order, or give one to a crystal that really has none."], "caution": "Some of these results are doubtful; see the notes after them.", "structure": {"origin_choice": 2, "cell": {"a": 8.756, "b": 8.914, "c": 6.206}, "sites": [["Na", "2a", 0.25, 0.25, 0.161], ["Na", "8g", 0.0174, 0.5511, 0.2561], ["Mn", "2b", 0.25, 0.75, 0.7734], ["S", "4e", 0.25, 0.5213, 0.9518], ["S", "4f", 0.5146, 0.25, 0.3976]], "relaxed_in": "r²SCAN", "starting_structure": "a calculated one from the Alexandria database"}, "values": {"gap_slope_with_pressure_meV_per_GPa": 28.2, "gap_slope_with_log_volume_eV": -0.84, "least_direct_gap_slope_with_log_volume_eV": -0.84, "log_moment_slope_with_log_volume": 0.17, "hydrostatic_bulk_modulus_GPa": 29.9}, "ground_state": {"method": "r²SCAN", "program": "dft", "energy_above_hull_meV_per_atom": 53, "band_gap_eV": 0.39, "magnetic_order": "ferromagnetic"}, "notes_on_the_results": {"notes": ["With 1% less and more volume (steps of 0.01 in ln V), and the shape and atoms relaxed, in the same magnetic order, the pressure changes by +0.31 and −0.29 GPa, which is a bulk modulus of 29.9 GPa. Each 1% of volume changes a by 0.32%, b by 0.27% and c by 0.41%.", "The r²SCAN gap changes by +8 meV when squeezed and by −8 meV when stretched, so dE/d ln V is −0.84 eV and dE/dP is 28.2 meV per GPa.", "The gap stays direct, so the least direct gap has nearly the same slope.", "The integral of the spin density's size, which is 0.46 μB per atom, changes by −0.17% when squeezed and by +0.17% when stretched, so d ln m/d ln V is 0.17. The net moment doesn't change.", "A slope of under 1 eV in the volume is within the method's error, so even its sign is unsure.", "The remaining notes are on the crystal's structure and ground state.", "Without a U, the gap in r²SCAN of a compound with moments on an open d shell can be several times too narrow."]}, "run_times": {"this_property": ["r²SCAN relaxation in a fixed cell, 6 runs (20 atoms, 72 k-points, spin-polarised): from 22 s to 42 s (both of those: 1 step) on 16 vCPUs (Intel Xeon), summing to 3.5 min.", "r²SCAN single point with band energies, 3 runs (20 atoms, 72 k-points, bands at 47 k-points, spin-polarised): 35 to 56 s each on 16 vCPUs (Intel Xeon), summing to 2.1 min.", "Together these used 89 vCPU-minutes."]}}